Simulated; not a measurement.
{"formula": "CeHgF6", "space_group": "Fm-3m", "property": "effective masses", "method": {"name": "r²SCAN without spin–orbit coupling or phonons, as the bare bands' conductivity masses, averaged over each edge's carriers at 300 K", "program": "The DFT code and BoltzTraP2 26.3.1"}, "notes": ["The distance to the next band is the least at one k-point, among the states within 0.1 eV of the edge.", "Spin–orbit coupling on its heavy atoms can change the masses markedly.", "Values are capped at 50 mₑ. A heavier mass is only rough, and the interpolation's noise can make it far too light.", "The remaining notes are on the crystal's structure and ground state.", "The gap of a halide in r²SCAN is typically 25 to 35% too narrow, by our tests.", "With spin–orbit coupling a gap in r²SCAN is usually too narrow, so it needn't be nearer the real one than the gap without."], "caution": "Some of these results are doubtful; see the notes after them.", "values": {"electron_mass_mₑ": "over 50", "electron_density_of_states_mass_mₑ": "over 50", "conduction_bottom_at": "Γ", "distance_to_the_next_conduction_band_eV": 0.25, "hole_mass_mₑ": 1.6, "hole_density_of_states_mass_mₑ": 13, "effective_density_of_valence_states_at_300_K_per_cm3": 1.2e+21, "valence_top_at": "L", "distance_to_the_next_valence_band_eV": 0.0}, "structure": {"cell": {"a": 8.895}, "sites": [["Ce", "4a", 0, 0, 0], ["Hg", "4b", 0.5, 0.5, 0.5], ["F", "24e", 0.2434, 0, 0]], "relaxed_in": "r²SCAN", "starting_structure": "a calculated one from the Alexandria database"}, "ground_state": {"method": "r²SCAN", "program": "dft", "energy_above_hull_meV_per_atom": 81, "magnetic_order": "none"}, "notes_on_the_results": {"notes": ["The conduction band comes within 0.02 eV of its bottom at L too.", "Electrons, whose edge lies at Γ: 25000 mₑ in all directions. Their band comes within 0.02 eV of that edge at L, where the gap counts as direct. Their density-of-states mass, with all bands and valleys, is 55 mₑ. At the edge's own wavevector, the next band lies 0.26 eV higher. Among the states within 0.1 eV of the edge, that vertical distance falls to about 0.25 eV.", "Two bands meet at the valence top, to within 5 meV.", "The conduction band may be cerium's 4f, which r²SCAN misplaces.", "The remaining notes are on the crystal's structure and ground state.", "The crystal lies 81 meV per atom above another structure of this formula, one from our own calculations in space group Pmn2_1."], "on_the_method": {"known_error": "We have no test on bands as narrow as its electrons', whose masses depend strongly on the functional, and whose real carriers often hop as small polarons."}}, "run_times": {"this_property": ["r²SCAN single point with band energies, 4 runs (8 atoms, 4×4×4 k-mesh): from 6 s (bands at 1 k-point) to 21 s (bands at 124 k-points) on 4 vCPUs (Intel Xeon), summing to 61 s.", "r²SCAN single point with band energies, 3 runs (8 atoms, 4×4×4 k-mesh): from 7 s (bands at 252 k-points) to 15 s (bands at 320 k-points) on 16 vCPUs (Intel Xeon), summing to 31 s.", "BoltzTraP2, band interpolation and Boltzmann transport (8 atoms, 7 bands, 473 irreducible k-points): 18 s on 4 vCPUs (AMD EPYC).", "Together these used 14 vCPU-minutes."]}}